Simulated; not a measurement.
{"formula": "ScWN3", "space_group": "R3c", "property": "surface energy and band edges", "of": {"face": "(0 1 -1 2)", "terminations": ["half a plane of Sc, with N at 1.04 Å beneath it as cut", "half a plane of Sc, with N at 0.40 Å beneath it as cut"]}, "method": {"name": "r²SCAN on a slab", "program": "dft"}, "notes": ["The cut leaves half of one plane on each side, and a face that ends in a whole plane can have very different values.", "The cut breaks 20.0 Sc–N (2.19 to 2.27 Å) and 6.7 W–N (2.24 Å) bonds per nm², for the two new faces together.", "The slab's two sides differ, so its energy and stress are their means, and any pair of numbers is in the order of the terminations.", "The slab is bare and stoichiometric. A learned potential (PET-OMat) chose its cut.", "The values leave out spin–orbit coupling.", "The remaining notes are on the crystal's structure and ground state.", "The gap in r²SCAN is typically 20 to 30% too narrow, by our tests.", "With spin–orbit coupling a gap in r²SCAN is usually too narrow, so it needn't be nearer the real one than the gap without."], "caution": "Some of these results are doubtful; see the notes after them.", "structure": {"cell": {"a": 5.318, "c": 14.16}, "sites": [["Sc", "6a", 0, 0, 0], ["W", "6a", 0, 0, 0.2207], ["N", "18b", 0.0545, 0.3402, 0.2782]], "relaxed_in": "r²SCAN", "starting_structure": "a calculated one from the Alexandria database", "slab": {"atoms": 100, "thickness_A": 19.3, "surface_cell": {"a": 7.74, "b": 7.74, "gamma": 86.7}}}, "values": {"mean_surface_energy_J_per_m2": null, "ionisation_energy_eV": null, "electron_affinity_eV": null}, "ground_state": {"method": "r²SCAN", "program": "dft", "energy_above_hull_meV_per_atom": 49, "magnetic_order": "none"}, "notes_on_the_results": {"notes": ["As cut, the slab has an electric field inside, from a polar cut or from charge that passes between its sides, and it wasn't relaxed. Another termination of this face needn't have one. Such a field tilts a slab's levels, and makes its energy depend on its thickness. So its figures are unreliable, and none is given as a value."], "on_the_method": {"known_error": "None applies, since it gives no value."}}, "run_times": {"this_property": ["The learned potential PET-OMat, first guess at the structure, which DFT may not use (10 atoms): 11 s on 4 vCPUs (Intel Xeon).", "The learned potential PET-OMat, screening and relaxations of candidate slabs, 5 runs (at most 128 atoms): from 1.8 min (1 face) to 7.1 min (13 faces) on 16 vCPUs, summing to 16 min.", "r²SCAN relaxation in a fixed cell (40 atoms, 9 k-points, cell with vacuum, 8 steps): 58 s on 4 vCPUs (Intel Xeon 6975P-C).", "r²SCAN relaxation in a fixed cell (60 atoms, 9 k-points, cell with vacuum, 9 steps): 38 s on 16 vCPUs (AMD EPYC).", "r²SCAN single point, 8 runs: from 10 s (10 atoms, 96 k-points) to 41 s (40 atoms, 12 k-points, cell with vacuum) on 4 vCPUs, summing to 2.5 min.", "r²SCAN single point, 16 runs: from 11 s (50 atoms, 16 k-points, cell with vacuum) to 6.0 min (100 atoms, 49 k-points, cell with vacuum) on 16 vCPUs (AMD EPYC), summing to 23 min.", "r²SCAN single point with band energies (60 atoms, 12 k-points, bands at 29 k-points, cell with vacuum): 55 s on 16 vCPUs (AMD EPYC).", "r²SCAN single point with band energies, 2 runs (10 atoms, bands at 1 k-point): 6 s (108 k-points) and 6 s (4×4×4 k-mesh) on 4 vCPUs (AMD EPYC).", "HSE06 single point with band energies (10 atoms, 108 k-points, bands at 4 k-points): 30 s on 16 vCPUs (AMD EPYC).", "HSE06 single point (40 atoms, 6 k-points, cell with vacuum): 63 s on 16 vCPUs (AMD EPYC).", "Together these used 12 vCPU-hours.", "These runs were for 6 cuts of its faces together."]}}